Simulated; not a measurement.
{"formula": "Cu3SiO4", "space_group": "I-42m", "property": "optical response and colour of a metal", "method": {"name": "r²SCAN", "program": "dft", "known_error": "In our tests on 21 metals, its reflectance near 633 nm missed the measured one by 4 percentage points in the median, but by 19 to 28 in copper, TiN and AuAl₂, and in an earlier test by 38 in VN."}, "notes": ["The spectrum is that of independent particles, without local fields or spin–orbit coupling. The free electrons' damping isn't calculated, but taken as 0.1 eV. The transitions between bands are smeared by 0.1 eV, and their lifetimes, which would smooth peaks and dips, are left out.", "A reflectance is a flat surface's at normal incidence, and the colour is that of its mirror reflection in daylight. They and ε are means over polarisations. The film is free-standing and has that mean ε, and the sunlight is AM1.5G. The sphere is far smaller than the wavelength, and a value for a range is a mean over photon energy. The dip is the lowest clear local minimum from 390 to 750 nm, and its place is only rough.", "r²SCAN puts the filled d bands of Cu too high, so any transitions from them begin too low, in a true metal by some tenths of an eV. These are the figures of the magnetic order that is given, and can change much with that order. The plasma energy and colour can be far off if the moments are false.", "The lowest plasmon is taken as the first energy at which ε₁ rises through zero with an ε₂ under 2, or under 5 if that zero is sharp. The strongest peak of energy loss can lie far higher. Over 8 eV ε₁ often grazes zero, so the plasmon can be many eV wide, and another zero could have counted. Its energy hasn't been tested against measurement.", "The remaining notes are on the crystal's structure and ground state.", "r²SCAN binds monovalent Cu in oxides too weakly against divalent Cu and the metal, by about 0.1 eV for each Cu atom in our test against measurement. So it makes Cu₂O unstable against CuO and Cu, though the real one is stable.", "Without a U, r²SCAN can turn an insulating oxide or halide with moments into a metal.", "r²SCAN can give a metal moments that are too large, or that the real one lacks, and can choose the wrong order."], "caution": "The crystal's structure or ground state is in some doubt; see the notes after the results.", "structure": {"cell": {"a": 4.44, "c": 8.912}, "sites": [["Cu", "2a", 0, 0, 0], ["Cu", "4d", 0, 0.5, 0.25], ["Si", "2b", 0, 0, 0.5], ["O", "8i", 0.2137, 0.2137, 0.3947]], "relaxed_in": "r²SCAN", "starting_structure": "a calculated one from the Open Quantum Materials Database"}, "values": {"unscreened_plasma_energy_of_free_electrons_eV": 0.95, "least_unscreened_plasma_energy_over_polarisations_eV": 0.7, "polarisation_of_plasmon_and_onset": "across c", "lowest_plasmon_eV": 17.38, "interband_onset_eV": null, "reflectance_percent": {"450 nm": 9, "550 nm": 7, "633 nm": 7, "650 nm": 7}, "permittivity_at_633_nm": {"ε1": 2.5, "ε2": 1.1}, "dip_in_reflectance": {"wavelength_nm": 740, "reflectance_percent": 6}, "interband_ε2": {"0.5 eV": 11, "0.75 eV": 5.2, "1 eV": 2.2, "1.25 eV": 1.9, "1.5 eV": 1.6, "2 eV": 1.0, "3 eV": 0.62, "5 eV": 1.6}, "colour_CIELAB": {"L*": 32, "a*": 2, "b*": -6, "C*": 6}, "sunlight_absorbed_by_an_opaque_piece_percent": 84, "daylight_through_a_10_nm_film_percent": 91, "width_of_hyperbolic_range_eV": 0.0, "absorption_of_a_small_sphere_in_water_um2_per_um3": {"400 to 700 nm": 4.6, "700 to 1350 nm": 11}, "mean_interband_ε2_from_800_to_2500_nm": 3.7}, "ground_state": {"method": "r²SCAN", "program": "dft", "energy_above_hull_meV_per_atom": 144, "magnetic_order": "ferromagnetic", "kind_of_order_is_decided_in_this_method": false}, "notes_on_the_results": {"notes": ["The DFT code found the electrons' ground state again for the spectrum, with its own PAW datasets, at the structure that an earlier build had relaxed. Its warning of lost_moment is only that some moments ended smaller than they began. We checked that they keep the ground state's order, and roughly its sizes. The spectrum's ε₁ includes, at each photon energy, the part from the empty bands above those that are summed, and from the atoms' cores where their datasets allow that.", "The free electrons' plasma energy is 0.95 eV (1.0 across c and 0.7 along c). The plasmon is given for light polarised across c, where the crystal conducts best. That polarisation's ε₁ first rises through zero at 0.96 eV, but with an ε₂ of 2.7 that is too damped to count as a plasmon. With such a loss a zero counts only if its width is under a fifth of its energy, and this one's width is 0.56 eV. The lowest zero that is sharp, or has little loss, is the plasmon at 17.38 eV. By axis, the lowest plasmons are: none under 8 eV (a zero at 0.96 eV is too damped) across c and 1.10 eV along c.", "Up to 8 eV, the mean ε₂ of the transitions between bands has a local peak of 3.0 at 6.9 eV. For light polarised across c, the ε₂ of the transitions between bands is already over 1 at 0.3 eV, the lowest energy that is looked at, so no onset is given. But it falls under 1 higher up. Counting only energies below 5 eV, it stays there longest from 1.84 eV, and that stretch ends at 4.47 eV. A clear window, in which it stays under 1 just above the plasmon, is looked for only where the plasmon lies under 5 eV.", "At 633 nm, depending on the polarisation, it reflects 6% across c and 10% along c, a contrast of 4 points.", "Between 0.5 and 5 eV, a small sphere of it in water absorbs with its most prominent peak at 0.94 eV, where its cross-section for each volume is 28 μm² per μm³ and ε is −3.2 + 1.8i for the polarisation that absorbs most. The sphere's plasmon needs ε₁ near −3.5 and a small ε₂.", "From 0.96 eV to 1.10 eV, ε₁ is negative for one polarisation and positive for another. But to count as hyperbolic it has to be larger in size than ε₂ in both, and no such range is 0.05 eV wide. Within that stretch it comes nearest at 1.09 eV, where ε is 0.54 + 2.6i across c and −0.18 + 0.90i along c.", "The remaining notes are on the crystal's structure and ground state.", "The magnetic order is undecided, since the lowest states are too close to rank with confidence.", "The Cu ions lie on a symmetry axis and, by a rough count from the net moment, may have their d level partly filled, and no run started from a Jahn–Teller distortion that alternates from ion to ion. So r²SCAN could have missed a gap that needs such a distortion, or an order of the orbitals or charges."]}, "run_times": {"this_property": ["r²SCAN single point with independent-particle optics (8 atoms, 1,024 k-points, 30 empty bands, k·p interpolation between the k-points, spin-polarised): 83 s on 16 vCPUs (Intel Xeon)."]}}